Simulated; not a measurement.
{"formula": "TiAu4Al", "space_group": "C2/m", "property": "relaxed structure and formation energy", "method": {"name": "r²SCAN", "program": "our DFT code", "known_error": "On alloys and other crystals with few anions or none in our tests, it missed measured formation enthalpies by 0.05 eV per atom and volumes by 1.5% on average. Its competing phases and elements may have used any of our builds. Put on one zero, their energies agreed within 0.13 meV per atom in nine of ten, but about one magnetic run in fifty ended in another state."}, "notes": ["A learned potential took the relaxation's first steps, and DFT finished it. No distortion of lower symmetry was looked for, except any that an order of spins or orbitals brings, so the crystal may be unstable against one.", "The values with spin–orbit coupling rest on a further run, with no atom moved. All the others leave it out. In our tests on six compounds, our DFT code and VASP differed by 0.01 eV per atom on average in the coupling's effect on the formation energy.", "The hull is built from a list of measured and predicted phases of these elements, in the same method. Most of those were relaxed by a learned potential and then loosely by DFT, which in a few left the potential's cell as it was.", "In our tests the cohesive energies of 22 transition metals missed by 0.4 eV per atom on average, and a compound carries its elements' errors in proportion.", "The states at the Fermi level are averaged over about 0.1 eV.", "A label such as Au1 counts that element's sites, in the structure's order.", "The formation energy is relative to ω-Ti (lower in r²SCAN than its usual form), fcc Au and fcc Al."], "structure": {"cell": {"a": 9.153, "b": 3.474, "c": 6.713, "beta": 110.87}, "sites": [["Ti", "2a", 0, 0, 0], ["Au", "4i", 0.3343, 0, 0.1683], ["Au", "4i", 0.3427, 0, 0.6664], ["Al", "2c", 0, 0, 0.5]], "relaxed_in": "r²SCAN", "before_relaxation": {"source": "a calculated one from the Alexandria database", "space_group": "C2/m", "cell": {"a": 9.267, "b": 3.503, "c": 6.732, "beta": 110.44}, "sites": [["Ti", "2a", 0, 0, 0], ["Au", "4i", 0.3338, 0, 0.1687], ["Au", "4i", 0.3445, 0, 0.6664], ["Al", "2c", 0, 0, 0.5]]}}, "values": {"formation_energy_eV_per_atom": -0.408, "energy_above_hull_meV_per_atom": 19, "cohesive_energy_eV_per_atom": 4.07, "band_gap_eV": 0.0, "states_at_fermi_level_per_eV_per_atom": 0.28, "unenhanced_sommerfeld_coefficient_mJ_per_K2_per_mol_of_atoms": 0.65, "density_g_per_cm3": 14.37, "volume_Å3_per_atom": 16.62, "magnetic_order": "none", "formation_energy_with_spin_orbit_eV_per_atom": -0.438, "band_gap_with_spin_orbit_eV": 0.0, "states_at_fermi_level_with_spin_orbit_per_eV_per_atom": 0.27, "dimensions_of_bonding": 3, "is_polar": false, "nearest_neighbours_Å": {"Au–Al": 2.74, "Au–Au": 2.76, "Ti–Au": 2.79}, "neighbours": {"Ti": "10 Au (4 at 2.79, 4 at 2.80 and 2 at 2.86 Å), 2 Al at 3.36 Å and 2 Ti at 3.47 Å", "Au1": "5 Au (1 at 2.76, 2 at 2.83 and 2 at 2.86 Å), 3 Ti (2 at 2.80 and 1 at 2.86 Å) and 2 Al at 2.81 Å", "Au2": "3 Al (2 at 2.74 and 1 at 2.93 Å), 5 Au (1 at 2.76 and 4 at 2.86 Å) and 2 Ti at 2.79 Å", "Al": "10 Au (4 at 2.74, 4 at 2.81 and 2 at 2.93 Å)"}, "shortest_distances_of_other_pairs_Å": {"Al–Al": 3.47}, "lowest_mixture_of_other_formulas": [{"formula": "TiAu6Al2", "space_group": "Fmmm", "share_of_atoms": 0.75, "formation_energy_eV_per_atom": -0.385, "structure_is_by_analogy": true}, {"formula": "TiAu2", "space_group": "Cmcm", "share_of_atoms": 0.25, "formation_energy_eV_per_atom": -0.489, "structure_is_from": "our own calculations"}], "energy_above_that_mixture_meV_per_atom": 3}, "notes_on_the_results": {"notes": ["The crystal lies 19 meV per atom above another structure of this formula, one built by analogy with a form of TiTc₄Al, in space group Cmmm. That structure has a formation energy of −0.428 eV per atom and 16.6 Å³ per atom, and is listed with 6 atoms in its primitive cell. On its own mesh of k-points, that structure's gap is zero in r²SCAN.", "The relaxed crystal is itself among the listed phases, one from Alexandria.", "No lower state came from starting with parallel or opposed spins. The first, coarse run had moments, which died in the relaxation."]}, "run_times": {"relaxation_and_ground_state": ["The learned potential PET-MAD, first guess at the structure, which DFT may not use (6 atoms): 16 s on 4 vCPUs (Intel Xeon).", "Our DFT code, r²SCAN single point, 8 runs (6 atoms): from 9 s (400 k-points, light settings) to 22 s (972 k-points) on 4 vCPUs (AMD EPYC), summing to 1.9 min.", "Our DFT code, r²SCAN single point, 4 runs (12 atoms, 200 k-points, spin-polarised, light settings): 11 to 17 s each on 16 vCPUs (AMD EPYC), summing to 56 s.", "Our DFT code, r²SCAN relaxation, 2 runs (6 atoms, 480 k-points, spin-polarised, 5 steps): 19 to 22 s each on 16 vCPUs (Intel Xeon).", "Our DFT code, r²SCAN single point with band energies (6 atoms, 480 k-points, bands at 593 k-points): 9 s on 16 vCPUs (AMD EPYC).", "Our DFT code, r²SCAN single point with density of states (6 atoms, 240 k-points, 1,920-point k-mesh for the density of states): 9 s on 16 vCPUs (AMD EPYC).", "Our DFT code, r²SCAN+SOC single point with density of states (6 atoms, 240 k-points, 1,920-point k-mesh for the density of states): 27 s on 16 vCPUs (AMD EPYC).", "Together these used 46 vCPU-minutes."]}}